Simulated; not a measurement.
{"formula": "Ag2PbNpBr8", "space_group": "P-1", "property": "magnetic ground state among collinear orders", "method": {"name": "r²SCAN+rVV10", "program": "dft", "known_error": "On compounds of Ce, Yb and the actinides in our tests, it told rightly whether a magnet has a net moment or is an antiferromagnet in 29 of 41, and gave moments to 30 of 43 that have no magnetic order."}, "notes": ["The moments are spins alone, and a site's is that within a sphere whose radius is about 0.4 of its atom's shortest bond.", "A label such as Br2 counts that element's sites, in the structure's order.", "The values with spin–orbit coupling rest on a further run, with no atom moved and the spins started along c. All the others leave it out. A small change in an actinide's spin doesn't show that the coupling matters little.", "A partly filled 5f shell has several states in r²SCAN, and a calculation can end in one that is up to 0.1 eV per atom above the lowest, with another gap and another ranking of the magnetic orders.", "The moments on neptunium are the spins alone, without the orbital moment, which opposes the spin and is usually as large or larger. The real moments on neptunium, and their order, may be quite different, or they may vanish.", "r²SCAN puts the filled 5f levels of neptunium too high and the empty ones too low, so the real gap may be much wider than r²SCAN's, as it was by 1.5 to 2 eV in our tests of three dioxides."], "caution": "Some of these results are doubtful; see the notes after them.", "structure": {"cell": {"a": 6.802, "b": 6.818, "c": 8.773, "alpha": 71.33, "beta": 89.8, "gamma": 78.95}, "sites": [["Ag", "2i", 0.502, 0.2936, 0.1919], ["Pb", "1a", 0, 0, 0], ["Np", "1b", 0, 0, 0.5], ["Br", "2i", 0.083, 0.2768, 0.2016], ["Br", "2i", 0.1319, 0.233, 0.6703], ["Br", "2i", 0.3762, 0.7605, 0.514], ["Br", "2i", 0.4133, 0.7415, 0.0884]], "relaxed_in": "r²SCAN+rVV10", "starting_structure": "a calculated one from the Alexandria database"}, "values": {"magnetic_order": "ferromagnetic", "kind_of_order_is_decided_in_this_method": false, "net_moment_μB_per_formula_unit": 3.0, "magnetisation_T": 0.093, "site_moments_μB": {"Np": 2.98, "Br2": -0.03, "Br3": -0.04}, "with_spin_orbit": {"sizes_of_spin_moments_μB": {"Np": 2.83}, "net_spin_moment_μB_per_formula_unit": 2.88}, "without_it_on_the_same_k_points": {"sizes_of_spin_moments_μB": {"Np": 2.98}, "net_spin_moment_μB_per_formula_unit": 3.0}, "list_of_orders": [{"order": "spins opposed in none of the Np–Np pairs at 6.80 Å, all at 6.82 Å and none at 8.77 Å", "energy_meV_per_magnetic_atom": -0.6}, {"order": "spins opposed in all of the Np–Np pairs at 6.80 Å, none at 6.82 Å and all at 8.77 Å", "energy_meV_per_magnetic_atom": -0.4}, {"order": "spins opposed in all of the Np–Np pairs at 6.80 Å, none at 6.82 Å and none at 8.77 Å", "energy_meV_per_magnetic_atom": -0.3}, {"order": "spins opposed in all of the Np–Np pairs at 6.80 Å, all at 6.82 Å and all at 8.77 Å", "energy_meV_per_magnetic_atom": -0.3}, {"order": "parallel spins", "energy_meV_per_magnetic_atom": 0}]}, "ground_state": {"method": "r²SCAN+rVV10", "program": "dft", "energy_above_hull_meV_per_atom": 29}, "notes_on_the_results": {"notes": ["By their coarse meshes of k-points, the list's energies can be several meV off.", "The lowest orders that were compared lie within 1 meV per magnetic atom of each other, so in this method the crystal would order only below about 10 K, if at all, unless other pairs of spins couple more strongly.", "The magnetic order is undecided, since the lowest states are too close to rank with confidence. One of them has opposed spins and no net moment, and the values are for another.", "No state is clearly lower than this one, of those found from 13 collinear starts. The list's distances and energies, per Np, are from rougher runs with fewer k-points, on the structure relaxed from parallel spins. With the full k-points, and relaxed only where that promised a gain, the best other state lies 0.1 meV per Np lower. That is so slight that parallel spins are shown by convention. The gap depends on the order: in r²SCAN+rVV10 and on the same k-points, another state, with opposed spins and no net moment, has a gap that is 0.05 eV wider. The list leaves out further states, from −0.2 up."]}}